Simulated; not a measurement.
{"series": "Core levels after adsorption of compounds of Hf on bare Rh(111)", "what_changes": "the ligands", "about": "These values are gathered from the members' own records, and the series may have further members that aren't given here. A pair of members is compared in the methods that have both. The methods disagree on it if two put it in opposite orders, each by more than any stated margin, and it's otherwise too close to tell if one is within that margin. Signs are counted likewise. A percentage is null where the mean size is within the margin. Agreement between methods doesn't show that they're right.", "quantities": [{"quantity": "Hf 4f7/2 binding energy from the Fermi level, in eV", "methods_and_checks": ["Plane-wave PAW DFT in VASP 6.6.1, as the difference of total energies with and without a core hole, corrected on a surface for the hole's periodic images. Each functional takes the same structure, which r²SCAN+rVV10 in our DFT code relaxed, mostly from a learned potential's proposal. Each element's binding energies are tied to one measured line, so the functionals' agreement on their size shows little, and it's their changes between members that test them. The runs have a frozen core, and on our test molecules r²SCAN's 2p shifts of Al, Si, P and S were on average 6 to 7% larger than all-electron PySCF's, by up to 0.6 eV, and some metals' were off by as large a share or more. A small shift whose initial- and final-state parts nearly cancel can be off by a larger one. A member with unlike atoms of an element gives the sort that its note names. Unless the quantity names an element, that atom can be of another element from one member to the next, as the one that binds comes first. Outside metals each face has its own zero, its vacuum level, so a change of binding energy between faces includes that of their potentials, and spectra wouldn't show it as it stands. Members can differ in their site and coverage, and their own records have the known errors."], "members": [{"member": "HfCl4", "note": "4f7/2 of Hf in HfCl4, bonded to 4 Cl, and to 3 Rh of the surface; its sort is unchecked against measurements", "r²SCAN": 15.63, "RPBE": 15.48}, {"member": "Hf(NMe2)4", "note": "4f7/2 of Hf in Hf(NMe2)4, bonded to 4 N, and to 3 Rh of the surface; its sort is unchecked against measurements", "r²SCAN": 15.17, "RPBE": 15.03, "PBEsol": 14.88}, {"member": "HfCp(NMe2)3", "note": "4f7/2 of Hf in HfCp(NMe2)3, bonded to 3 N, H and C, and to 3 Rh of the surface; its own record has a doubt; its sort is unchecked against measurements", "r²SCAN": 15.35, "RPBE": 15.21}], "agreement": {"margin": 0.1, "all methods": {"on_each_member's_sign": {"agree": 3, "disagree": 0}, "on_each_pair's_order": {"agree": 3, "disagree": 0}}, "RPBE against r²SCAN": {"on_each_member's_sign": {"agree": 3, "disagree": 0}, "on_each_pair's_order": {"agree": 3, "disagree": 0}, "mean_difference": -0.143, "mean_absolute_difference_as_percent_of_the_mean_size": 0.9, "mean_absolute_difference_in_changes_between_members_as_percent_of_their_mean_size": 2.2}}}, {"quantity": "shift of the named atom's line from the free molecule's, in eV", "methods_and_checks": ["Plane-wave PAW DFT in VASP 6.6.1, as the difference of total energies with and without a core hole, corrected on a surface for the hole's periodic images. Each functional takes the same structure, which r²SCAN+rVV10 in our DFT code relaxed, mostly from a learned potential's proposal. Each element's binding energies are tied to one measured line, so the functionals' agreement on their size shows little, and it's their changes between members that test them. The runs have a frozen core, and on our test molecules r²SCAN's 2p shifts of Al, Si, P and S were on average 6 to 7% larger than all-electron PySCF's, by up to 0.6 eV, and some metals' were off by as large a share or more. A small shift whose initial- and final-state parts nearly cancel can be off by a larger one. A member with unlike atoms of an element gives the sort that its note names. Unless the quantity names an element, that atom can be of another element from one member to the next, as the one that binds comes first. Outside metals each face has its own zero, its vacuum level, so a change of binding energy between faces includes that of their potentials, and spectra wouldn't show it as it stands. Members can differ in their site and coverage, and their own records have the known errors."], "members": [{"member": "HfCl4", "note": "4f7/2 of Hf in HfCl4, bonded to 4 Cl, and to 3 Rh of the surface; counted from free HfCl4's Hf bonded to 4 Cl; its sort is unchecked against measurements", "r²SCAN": -3.51, "RPBE": -3.46}, {"member": "Hf(NMe2)4", "note": "4f7/2 of Hf in Hf(NMe2)4, bonded to 4 N, and to 3 Rh of the surface; counted from free Hf(NMe2)4's Hf bonded to 4 N; its sort is unchecked against measurements", "r²SCAN": 0.11, "RPBE": -0.01, "PBEsol": 0.25}, {"member": "HfCp(NMe2)3", "note": "4f7/2 of Hf in HfCp(NMe2)3, bonded to 3 N, H and C, and to 3 Rh of the surface; counted from free HfCp(NMe2)3's Hf bonded to 3 N and 5 C; its own record has a doubt; its sort is unchecked against measurements", "r²SCAN": 0.04, "RPBE": -0.05}], "agreement": {"margin": 0.1, "all methods": {"on_each_member's_sign": {"agree": 1, "disagree": 0, "too_close_to_tell": 2}, "on_each_pair's_order": {"agree": 2, "disagree": 0, "too_close_to_tell": 1}}, "RPBE against r²SCAN": {"on_each_member's_sign": {"agree": 1, "disagree": 0, "too_close_to_tell": 2}, "on_each_pair's_order": {"agree": 2, "disagree": 0, "too_close_to_tell": 1}, "mean_difference": -0.0533, "mean_absolute_difference_as_percent_of_the_mean_size": 7.1, "mean_absolute_difference_in_changes_between_members_as_percent_of_their_mean_size": 4.7}}}, {"quantity": "shift from the substrate's own line, of a surface atom that the species has changed, in eV", "methods_and_checks": ["Plane-wave PAW DFT in VASP 6.6.1, as the difference of total energies with and without a core hole, corrected on a surface for the hole's periodic images. Each functional takes the same structure, which r²SCAN+rVV10 in our DFT code relaxed, mostly from a learned potential's proposal. Each element's binding energies are tied to one measured line, so the functionals' agreement on their size shows little, and it's their changes between members that test them. The runs have a frozen core, and on our test molecules r²SCAN's 2p shifts of Al, Si, P and S were on average 6 to 7% larger than all-electron PySCF's, by up to 0.6 eV, and some metals' were off by as large a share or more. A small shift whose initial- and final-state parts nearly cancel can be off by a larger one. A member with unlike atoms of an element gives the sort that its note names. Unless the quantity names an element, that atom can be of another element from one member to the next, as the one that binds comes first. Outside metals each face has its own zero, its vacuum level, so a change of binding energy between faces includes that of their potentials, and spectra wouldn't show it as it stands. Members can differ in their site and coverage, and their own records have the known errors."], "members": [{"member": "HfCl4", "note": "3d5/2 of surface Rh bonded to 9 Rh, and to Cl and Hf of the species; its sort is unchecked against measurements", "r²SCAN": -0.27, "RPBE": -0.28}, {"member": "Hf(NMe2)4", "note": "3d5/2 of surface Rh bonded to 9 Rh, and to N and Hf of the species; its sort is unchecked against measurements", "r²SCAN": -0.03, "RPBE": -0.08, "PBEsol": -0.08}, {"member": "HfCp(NMe2)3", "note": "3d5/2 of surface Rh bonded to 9 Rh, and to C of the species; its own record has a doubt; its sort is unchecked against measurements", "r²SCAN": -0.41, "RPBE": -0.41}], "agreement": {"margin": 0.1, "all methods": {"on_each_member's_sign": {"agree": 2, "disagree": 0, "too_close_to_tell": 1}, "on_each_pair's_order": {"agree": 3, "disagree": 0}}, "RPBE against r²SCAN": {"on_each_member's_sign": {"agree": 2, "disagree": 0, "too_close_to_tell": 1}, "on_each_pair's_order": {"agree": 3, "disagree": 0}, "mean_difference": -0.02, "mean_absolute_difference_as_percent_of_the_mean_size": 8.5, "mean_absolute_difference_in_changes_between_members_as_percent_of_their_mean_size": 13.2}}}, {"quantity": "N 1s binding energy from the Fermi level, in eV", "methods_and_checks": ["Plane-wave PAW DFT in VASP 6.6.1, as the difference of total energies with and without a core hole, corrected on a surface for the hole's periodic images. Each functional takes the same structure, which r²SCAN+rVV10 in our DFT code relaxed, mostly from a learned potential's proposal. Each element's binding energies are tied to one measured line, so the functionals' agreement on their size shows little, and it's their changes between members that test them. The runs have a frozen core, and on our test molecules r²SCAN's 2p shifts of Al, Si, P and S were on average 6 to 7% larger than all-electron PySCF's, by up to 0.6 eV, and some metals' were off by as large a share or more. A small shift whose initial- and final-state parts nearly cancel can be off by a larger one. A member with unlike atoms of an element gives the sort that its note names. Unless the quantity names an element, that atom can be of another element from one member to the next, as the one that binds comes first. Outside metals each face has its own zero, its vacuum level, so a change of binding energy between faces includes that of their potentials, and spectra wouldn't show it as it stands. Members can differ in their site and coverage, and their own records have the known errors."], "members": [{"member": "Hf(NMe2)4", "note": "1s of N in Hf(NMe2)4, bonded to 2 C and Hf, and to Rh of the surface; its sort is unchecked against measurements", "r²SCAN": 398.55, "RPBE": 398.56, "PBEsol": 398.69}, {"member": "HfCp(NMe2)3", "note": "1s of N in HfCp(NMe2)3, bonded to 2 C and Hf, and to Rh of the surface; its own record has a doubt; its sort is unchecked against measurements", "r²SCAN": 398.64, "RPBE": 398.65}], "agreement": {"margin": 0.1, "all methods": {"on_each_member's_sign": {"agree": 2, "disagree": 0}, "on_each_pair's_order": {"agree": 0, "disagree": 0, "too_close_to_tell": 1}}, "RPBE against r²SCAN": {"on_each_member's_sign": {"agree": 2, "disagree": 0}, "on_each_pair's_order": {"agree": 0, "disagree": 0, "too_close_to_tell": 1}, "mean_difference": 0.01, "mean_absolute_difference_as_percent_of_the_mean_size": 0.0, "mean_absolute_difference_in_changes_between_members_as_percent_of_their_mean_size": null}}}, {"quantity": "C 1s binding energy from the Fermi level, in eV", "methods_and_checks": ["Plane-wave PAW DFT in VASP 6.6.1, as the difference of total energies with and without a core hole, corrected on a surface for the hole's periodic images. Each functional takes the same structure, which r²SCAN+rVV10 in our DFT code relaxed, mostly from a learned potential's proposal. Each element's binding energies are tied to one measured line, so the functionals' agreement on their size shows little, and it's their changes between members that test them. The runs have a frozen core, and on our test molecules r²SCAN's 2p shifts of Al, Si, P and S were on average 6 to 7% larger than all-electron PySCF's, by up to 0.6 eV, and some metals' were off by as large a share or more. A small shift whose initial- and final-state parts nearly cancel can be off by a larger one. A member with unlike atoms of an element gives the sort that its note names. Unless the quantity names an element, that atom can be of another element from one member to the next, as the one that binds comes first. Outside metals each face has its own zero, its vacuum level, so a change of binding energy between faces includes that of their potentials, and spectra wouldn't show it as it stands. Members can differ in their site and coverage, and their own records have the known errors."], "members": [{"member": "Hf(NMe2)4", "note": "1s of C in Hf(NMe2)4, bonded to 3 H and N; its sort is unchecked against measurements", "r²SCAN": 285.41, "RPBE": 285.34, "PBEsol": 285.26}, {"member": "HfCp(NMe2)3", "note": "1s of C in HfCp(NMe2)3, bonded to H and 2 C, and to Rh of the surface; its own record has a doubt; its sort is unchecked against measurements", "r²SCAN": 284.04, "RPBE": 284.09}], "agreement": {"margin": 0.1, "all methods": {"on_each_member's_sign": {"agree": 2, "disagree": 0}, "on_each_pair's_order": {"agree": 1, "disagree": 0}}, "RPBE against r²SCAN": {"on_each_member's_sign": {"agree": 2, "disagree": 0}, "on_each_pair's_order": {"agree": 1, "disagree": 0}, "mean_difference": -0.01, "mean_absolute_difference_as_percent_of_the_mean_size": 0.0, "mean_absolute_difference_in_changes_between_members_as_percent_of_their_mean_size": 8.8}}}]}